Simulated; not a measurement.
{"material": "amorphous SiO₂/largely crystalline HfO₂ with an oxide layer of 75% Sm and 25% P", "family": "dipole layers between amorphous silica and largely crystalline hafnia", "design": {"dopant": "Sm", "codopant": "P", "share": 25}, "added_cations_1e14_per_cm2": {"P": 1.81, "Sm": 5.44}, "method": "Learned potentials made this structure. NEP89 quenched the two films, and PET-MAD relaxed them, and then, with every mass set to 25 u, melted the middle of the stack at 5000 K, held it at 3200 K for 4.5 ps, cooled it to 1400 K in 9 ps and then to 100 K, and relaxed it. r²SCAN in our DFT code at 500 eV (PAW, Γ point, dipole correction) then relaxed it for up to 12 steps, towards 0.12 eV/Å. Atoms tagged 0 stayed where the potentials put them, and those tagged 2 moved as one body. The undoped stacks' and crystalline oxides' values were calculated beforehand in our DFT code, with the same PAW files. A threshold shift is the vacuum step of a blank, which is the same stack with a layer of HfO₂, less this stack's. The learned potential is poor for open 4f shells, so it melted Y in place of Sm, and only the DFT relaxation tells the two apart. There Sm is trivalent, with its 4f electrons held in the core, so their levels are left out of the gap. In trials with P alone, no chain of bonds joined the silica to the hafnia in 3 of 16 cells. The shift of such a cell is that of two separate faces with the oxide between them, and not of a bonded gate stack.", "check_against_measurements": "This method missed its check: for six elements, differences between mean shifts were 0.32 V off, where 0.25 was allowed and predicting no change gives 0.44. That supports a large change's direction, and not its size. The other quantities are unchecked. No measured shift was compared for P. No measured shift was compared for Sm.", "limits": "There is no silicon channel, gate metal or fixed charge, and the layer was put at the interface by hand. The potentials have no explicit long-range electrostatics. PET-MAD's energies favour large dipoles more than r²SCAN's do, so it probably exaggerates differences between layers. The slab's free faces can set its gap. The melt's height is fixed by an assumed volume for each oxide, which the added thickness mostly repeats.", "note": "This is one small glass. Its step scatters from glass to glass by 0.6 to 1.2 V, depending on the layer, so only the mean of many is a prediction. A state's shares are as our DFT code divides it among the atoms, and another division would give other shares.", "caution": "Some of these results are doubtful; see the notes after them.", "zero_of_the_shifts": "The blank only adds HfO₂ to HfO₂, which should shift nothing, yet its vacuum step lies 0.26 ± 0.05 V from that of the stack with no layer, for an unknown cause. So the zero of these shifts is unsure by about that much, and those from the blank were mostly more negative than the measured ones.", "threshold_shift_of_all_cells_V": {"mean": -0.531, "standard_error": 0.08, "cells": 126, "mean_from_the_stack_with_no_layer": -0.278}, "r2SCAN": {"vacuum_step_hafnia_less_silica_eV": -0.478, "slab_gap_eV": 4.435, "highest_filled_state_shares": {"O": 0.95, "Si": 0.0, "Hf": 0.05, "Sm": 0.0, "P": 0.0}, "lowest_empty_state_shares": {"O": 0.44, "Si": 0.02, "Hf": 0.4, "Sm": 0.14, "P": 0.01}, "threshold_shift_V": -0.296, "largest_force_left_eV_per_angstrom": 0.235, "dopants": {"P": {"effective_coordination_number": 3.96, "oxygen_bond_angstrom": 1.541, "share_of_its_oxygens_on_Si": 0.0, "share_of_its_oxygens_on_Hf": 0.38}, "Sm": {"effective_coordination_number": 5.09, "oxygen_bond_angstrom": 2.314, "share_of_its_oxygens_on_Si": 0.4, "share_of_its_oxygens_on_Hf": 0.4}}, "Si_O_Si_bridges": 44, "oxygens_on_one_Si": 8, "O_O_bonds": 0}, "structure_from_the_learned_potentials": {"cell_angstrom": [10.5, 10.5, 30.0], "elements": "O O O O O O Si O O O O Si O Si O O O O O O Si Si O O O Si O O Si Si O O Si O O O Si Si O O O Si O Si O Si O O O O O Si Si Si O O Si Si O Si O Si O Si O O O Si O O O Si O O O Hf O O O Hf Hf Hf O O O Hf Hf O O O O O O O O O O O Hf O O Hf O Hf O Hf O O Hf Hf O O Hf O O Hf Hf Hf O O O O O Hf Hf Hf O O O O O O Hf O O O Hf Hf O O Hf Hf O O O Sm O Sm O O O Sm Sm O Sm O Sm O P O O O O O P O", "tags": "1000110101101101010001000110101111010011010010111001100011011011001000101211222212112122121222211111122121122121211221122221211112122112111222121111111111111111111111", "positions_angstrom": [[0.613, 6.956, 13.742], [0.661, 9.747, 8.406], [6.392, 0.08, 6.141], [7.056, 6.276, 8.031], [9.003, 0.678, 11.753], [6.516, 4.399, 9.822], [3.548, 4.322, 8.653], [0.345, 0.46, 13.567], [1.014, 5.761, 5.783], [2.357, 8.539, 10.271], [3.182, 9.323, 12.713], [2.032, 4.522, 6.082], [3.574, 6.863, 11.882], [6.376, 9.457, 10.16], [0.21, 8.219, 6.288], [8.581, 2.096, 9.683], [8.786, 9.761, 7.131], [4.048, 5.356, 9.816], [6.623, 9.384, 8.555], [3.448, 2.837, 9.3], [7.683, 5.137, 8.962], [3.54, 8.433, 11.417], [4.848, 4.446, 7.683], [6.923, 8.059, 6.206], [3.56, 4.6, 5.43], [10.325, 5.942, 9.72], [4.854, 4.539, 12.084], [0.083, 6.417, 8.194], [1.709, 9.89, 9.666], [8.781, 2.547, 8.155], [7.529, 8.627, 10.96], [2.226, 4.516, 12.038], [9.907, 0.21, 15.0], [8.328, 0.167, 14.806], [0.452, 0.403, 6.028], [0.509, 2.48, 11.888], [10.4, 6.648, 6.584], [6.131, 1.59, 6.708], [0.504, 4.495, 10.089], [10.185, 4.864, 12.604], [1.228, 3.154, 5.633], [0.749, 4.037, 11.646], [7.602, 1.926, 7.268], [0.953, 1.858, 6.594], [0.253, 6.914, 10.978], [5.069, 4.354, 6.077], [8.733, 5.818, 9.968], [4.932, 8.895, 10.67], [7.206, 2.583, 11.975], [2.431, 1.623, 7.203], [10.278, 2.245, 7.648], [0.063, 0.931, 11.983], [7.805, 1.497, 10.992], [3.51, 1.493, 8.396], [5.62, 2.829, 5.756], [5.017, 1.381, 7.862], [7.216, 7.534, 12.123], [5.442, 5.236, 10.701], [8.871, 6.285, 6.098], [3.471, 5.396, 12.571], [0.95, 0.132, 10.905], [7.275, 6.494, 6.439], [6.302, 6.449, 11.3], [10.221, 6.54, 12.476], [2.263, 4.556, 7.694], [8.531, 4.134, 8.023], [6.591, 0.51, 10.562], [10.399, 9.663, 6.96], [6.222, 5.468, 5.684], [3.064, 0.186, 9.205], [0.148, 9.32, 15.488], [7.186, 9.444, 7.02], [0.444, 1.72, 20.839], [3.983, 10.222, 24.558], [8.605, 7.249, 15.771], [9.241, 7.63, 20.469], [9.219, 2.576, 22.556], [7.479, 7.782, 24.512], [7.485, 10.225, 24.56], [5.73, 3.823, 24.14], [5.74, 2.289, 20.291], [7.482, 1.165, 23.035], [6.062, 9.199, 19.671], [8.905, 9.464, 20.253], [3.98, 2.529, 24.507], [9.78, 8.239, 17.2], [3.985, 6.41, 23.034], [9.232, 0.046, 22.746], [9.585, 4.531, 19.726], [3.979, 4.973, 24.566], [0.58, 4.779, 15.998], [2.225, 2.569, 22.555], [0.485, 4.969, 24.57], [9.227, 7.823, 22.555], [5.734, 0.046, 22.743], [6.314, 1.43, 18.565], [8.749, 6.989, 18.605], [3.938, 6.313, 16.768], [2.395, 2.208, 20.166], [8.848, 4.465, 17.288], [4.141, 3.415, 19.573], [5.734, 9.075, 24.132], [5.728, 2.573, 22.552], [4.414, 4.634, 17.996], [7.48, 4.974, 24.57], [9.147, 2.67, 20.44], [2.272, 0.813, 18.89], [0.475, 2.527, 24.511], [9.229, 3.824, 24.145], [5.65, 7.487, 20.39], [5.734, 5.294, 22.75], [4.057, 1.293, 20.948], [7.482, 6.413, 23.04], [0.255, 9.578, 18.29], [5.305, 8.481, 16.596], [2.236, 9.072, 24.133], [0.486, 6.407, 23.038], [7.554, 10.368, 19.108], [5.72, 6.092, 18.937], [2.241, 7.818, 22.548], [7.474, 2.531, 24.513], [3.989, 7.78, 24.506], [9.233, 5.297, 22.758], [2.22, 7.018, 19.56], [3.982, 1.16, 23.033], [0.469, 1.01, 18.039], [0.587, 6.882, 20.741], [7.484, 6.609, 20.874], [1.063, 3.007, 18.561], [0.49, 7.778, 24.504], [3.247, 0.898, 15.769], [2.234, 5.291, 22.748], [9.233, 9.076, 24.138], [3.92, 2.646, 14.119], [7.532, 1.274, 20.901], [0.483, 10.218, 24.563], [7.63, 5.188, 18.857], [0.334, 4.77, 18.024], [3.813, 6.801, 20.827], [2.23, 0.043, 22.744], [0.481, 1.159, 23.037], [2.231, 3.823, 24.14], [2.881, 8.315, 15.922], [5.735, 7.822, 22.548], [0.804, 6.879, 17.767], [9.105, 5.232, 15.095], [7.229, 3.74, 20.216], [7.518, 2.488, 16.768], [8.116, 9.524, 17.37], [2.428, 5.258, 18.816], [8.646, 6.896, 12.68], [7.129, 8.839, 15.353], [2.27, 9.911, 14.498], [5.653, 1.842, 15.613], [6.031, 3.138, 13.576], [3.508, 8.164, 18.385], [1.995, 6.257, 15.335], [10.382, 1.322, 16.102], [4.107, 2.144, 15.549], [6.514, 8.095, 13.435], [6.315, 4.087, 17.63], [3.513, 5.495, 14.139], [9.047, 1.595, 18.664], [7.618, 3.722, 14.894], [3.978, 7.873, 16.943], [3.793, 3.256, 16.599]]}, "structure_after_r2SCAN": {"cell_angstrom": [10.5, 10.5, 30.0], "elements": "O O O O O O Si O O O O Si O Si O O O O O O Si Si O O O Si O O Si Si O O Si O O O Si Si O O O Si O Si O Si O O O O O Si Si Si O O Si Si O Si O Si O Si O O O Si O O O Si O O O Hf O O O Hf Hf Hf O O O Hf Hf O O O O O O O O O O O Hf O O Hf O Hf O Hf O O Hf Hf O O Hf O O Hf Hf Hf O O O O O Hf Hf Hf O O O O O O Hf O O O Hf Hf O O Hf Hf O O O Sm O Sm O O O Sm Sm O Sm O Sm O P O O O O O P O", "tags": "1000110101101101010001000110101111010011010010111001100011011011001000101211222212112122121222211111122121122121211221122221211112122112111222121111111111111111111111", "positions_angstrom": [[0.578, 6.997, 13.648], [0.661, 9.747, 8.406], [6.392, 0.08, 6.141], [7.056, 6.276, 8.031], [8.98, 0.687, 11.74], [6.507, 4.389, 9.79], [3.548, 4.322, 8.653], [0.368, 0.568, 13.51], [1.014, 5.761, 5.783], [2.366, 8.536, 10.274], [3.252, 9.394, 12.679], [2.032, 4.522, 6.082], [3.545, 6.878, 11.935], [6.376, 9.438, 10.15], [0.21, 8.219, 6.288], [8.555, 2.1, 9.682], [8.786, 9.761, 7.131], [4.039, 5.414, 9.765], [6.623, 9.384, 8.555], [3.448, 2.837, 9.3], [7.683, 5.137, 8.962], [3.551, 8.448, 11.424], [4.848, 4.446, 7.683], [6.923, 8.059, 6.206], [3.56, 4.6, 5.43], [10.308, 5.95, 9.698], [4.798, 4.494, 11.954], [0.083, 6.417, 8.194], [1.714, 9.88, 9.664], [8.781, 2.547, 8.155], [7.554, 8.587, 10.88], [2.213, 4.514, 11.951], [10.028, 0.338, 14.985], [8.449, 0.59, 14.908], [0.452, 0.403, 6.028], [0.484, 2.497, 11.775], [10.4, 6.648, 6.584], [6.131, 1.59, 6.708], [0.496, 4.506, 10.017], [10.181, 4.892, 12.504], [1.228, 3.154, 5.633], [0.733, 4.049, 11.567], [7.602, 1.926, 7.268], [0.953, 1.858, 6.594], [0.24, 6.958, 10.91], [5.069, 4.354, 6.077], [8.721, 5.816, 9.97], [4.943, 8.848, 10.638], [7.13, 2.571, 11.968], [2.431, 1.623, 7.203], [10.278, 2.245, 7.648], [0.044, 0.953, 11.934], [7.771, 1.502, 10.992], [3.51, 1.493, 8.396], [5.62, 2.829, 5.756], [5.017, 1.381, 7.862], [7.21, 7.534, 12.066], [5.433, 5.241, 10.641], [8.871, 6.285, 6.098], [3.467, 5.365, 12.506], [0.928, 0.124, 10.878], [7.275, 6.494, 6.439], [6.275, 6.433, 11.292], [10.206, 6.573, 12.396], [2.263, 4.556, 7.694], [8.531, 4.134, 8.023], [6.577, 0.484, 10.571], [10.399, 9.663, 6.96], [6.222, 5.468, 5.684], [3.064, 0.186, 9.205], [0.052, 9.339, 15.342], [7.186, 9.444, 7.02], [0.499, 1.81, 20.696], [4.045, 10.309, 24.408], [8.577, 7.358, 15.68], [9.304, 7.715, 20.33], [9.281, 2.663, 22.406], [7.541, 7.869, 24.362], [7.547, 10.312, 24.41], [5.792, 3.91, 23.99], [5.808, 2.4, 20.138], [7.544, 1.252, 22.885], [6.157, 9.249, 19.563], [9.056, 9.559, 20.102], [4.042, 2.616, 24.357], [9.833, 8.283, 17.073], [4.047, 6.496, 22.884], [9.294, 0.132, 22.596], [9.686, 4.558, 19.538], [4.041, 5.06, 24.416], [0.622, 4.742, 15.826], [2.287, 2.656, 22.405], [0.547, 5.056, 24.42], [9.289, 7.91, 22.405], [5.796, 0.133, 22.593], [6.389, 1.484, 18.456], [8.812, 7.056, 18.481], [4.081, 6.445, 16.602], [2.477, 2.348, 20.087], [8.916, 4.502, 17.142], [4.228, 3.534, 19.429], [5.796, 9.162, 23.982], [5.79, 2.66, 22.402], [4.525, 4.746, 17.852], [7.542, 5.061, 24.42], [9.208, 2.742, 20.302], [2.349, 0.799, 19.014], [0.537, 2.614, 24.361], [9.291, 3.911, 23.995], [5.716, 7.541, 20.254], [5.796, 5.381, 22.6], [4.158, 1.421, 20.82], [7.544, 6.5, 22.89], [0.453, 9.509, 18.172], [5.368, 8.645, 16.514], [2.298, 9.158, 23.983], [0.548, 6.494, 22.888], [7.629, 10.437, 19.037], [5.804, 6.17, 18.787], [2.303, 7.905, 22.398], [7.536, 2.618, 24.363], [4.051, 7.867, 24.356], [9.295, 5.384, 22.608], [2.277, 7.111, 19.417], [4.044, 1.247, 22.883], [0.629, 0.965, 18.076], [0.637, 6.932, 20.576], [7.548, 6.684, 20.734], [1.25, 3.04, 18.416], [0.552, 7.864, 24.354], [3.417, 0.771, 16.373], [2.295, 5.378, 22.598], [9.295, 9.163, 23.988], [3.678, 1.977, 14.27], [7.599, 1.346, 20.758], [0.545, 10.305, 24.413], [7.716, 5.243, 18.708], [0.441, 4.764, 17.838], [3.865, 6.861, 20.668], [2.292, 0.13, 22.594], [0.543, 1.246, 22.887], [2.293, 3.91, 23.99], [2.96, 8.45, 15.79], [5.796, 7.909, 22.398], [0.849, 6.863, 17.508], [9.056, 5.31, 14.938], [7.324, 3.825, 20.102], [7.667, 2.433, 16.643], [8.242, 9.648, 17.294], [2.515, 5.367, 18.633], [8.622, 6.875, 12.625], [7.178, 9.071, 15.255], [2.459, 10.302, 14.496], [5.692, 1.718, 15.594], [5.818, 3.092, 13.58], [3.557, 8.246, 18.251], [2.039, 6.326, 15.232], [10.807, 1.288, 16.062], [4.148, 1.937, 15.761], [6.516, 8.177, 13.334], [6.389, 4.127, 17.535], [3.596, 5.255, 14.072], [9.172, 1.629, 18.544], [7.478, 3.799, 14.77], [4.045, 8.002, 16.81], [3.929, 3.299, 16.461]]}, "notes_on_the_results": {"known_limit": "Where our DFT code holds a lanthanide's 4f shell in the core, it uses pslibrary's PAW files with an added f projector. That projector was set by agreement with VASP, so a repeat in VASP isn't wholly independent. "}, "run_times": ["melt and quench of 2 cells with the learned potential PET-MAD, 64 runs (166 atoms): 2,978 to 6,451 s each on 4 vCPUs (AMD EPYC, Intel Xeon).", "r²SCAN relaxation in our DFT code, 128 runs (166 atoms): 169 to 1,270 s each on 16 vCPUs (AMD EPYC, Intel Xeon).", "HSE06 single point in our DFT code, 3 runs (166 atoms): 434 to 578 s each on 16 vCPUs (AMD EPYC)."]}